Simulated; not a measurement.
{"formula": "GdThPd2", "space_group": "Amm2", "property": "optical response and colour of a metal", "method": {"name": "r²SCAN", "program": "dft", "known_error": "In our tests on 21 metals, its reflectance near 633 nm missed the measured one by 4 percentage points in the median, but by 19 to 28 in copper, TiN and AuAl₂, and in an earlier test by 38 in VN."}, "notes": ["The spectrum is that of independent particles, without local fields or spin–orbit coupling. The free electrons' damping isn't calculated, but taken as 0.1 eV. The transitions between bands are smeared by 0.1 eV, and their lifetimes, which would smooth peaks and dips, are left out.", "A reflectance is a flat surface's at normal incidence, and the colour is that of its mirror reflection in daylight. They and ε are means over polarisations. The film is free-standing and has that mean ε, and the sunlight is AM1.5G. The sphere is far smaller than the wavelength, and a value for a range is a mean over photon energy.", "These are the figures of the magnetic order that is given, and can change much with that order. The plasma energy and colour can be far off if the moments are false. r²SCAN misplaces the f levels of Gd, so the transitions from or to them are unreliable.", "The lowest plasmon is taken as the first energy at which ε₁ rises through zero with an ε₂ under 2, or under 5 if that zero is sharp. The strongest peak of energy loss can lie far higher. Over 8 eV ε₁ often grazes zero, so the plasmon can be many eV wide, and another zero could have counted. Its energy hasn't been tested against measurement.", "The remaining notes are on the crystal's structure and ground state.", "r²SCAN can choose the wrong magnetic order in a metal."], "structure": {"cell": {"a": 4.544, "b": 3.809, "c": 10.95}, "sites": [["Gd", "2a", 0, 0, 0], ["Th", "2b", 0.5, 0, 0.2724], ["Pd", "2a", 0, 0, 0.728], ["Pd", "2b", 0.5, 0, 0.5495]], "relaxed_in": "r²SCAN", "starting_structure": "a guess, made by putting other elements into another crystal's structure, and relaxing or resizing it with learned potentials"}, "values": {"unscreened_plasma_energy_of_free_electrons_eV": 4.24, "least_unscreened_plasma_energy_over_polarisations_eV": 3.97, "polarisation_of_plasmon_and_onset": "along a", "lowest_plasmon_eV": 12.34, "interband_onset_eV": null, "reflectance_percent": {"450 nm": 44, "550 nm": 49, "633 nm": 50, "650 nm": 50}, "permittivity_at_633_nm": {"ε1": -0.42, "ε2": 16}, "interband_ε2": {"0.5 eV": 71, "0.75 eV": 46, "1 eV": 26, "1.25 eV": 20, "1.5 eV": 17, "2 eV": 15, "3 eV": 11, "5 eV": 9.9}, "plasmonic_quality_−ε1/ε2_at_633_nm": 0.03, "colour_CIELAB": {"L*": 75, "a*": -1, "b*": 5, "C*": 5}, "sunlight_absorbed_by_an_opaque_piece_percent": 43, "daylight_through_a_10_nm_film_percent": 30, "width_of_hyperbolic_range_eV": 0.0, "absorption_of_a_small_sphere_in_water_um2_per_um3": {"400 to 700 nm": 19, "700 to 1350 nm": 7.2}, "mean_interband_ε2_from_800_to_2500_nm": 33}, "ground_state": {"method": "r²SCAN", "program": "dft", "energy_above_hull_meV_per_atom": 0, "magnetic_order": "ferromagnetic"}, "notes_on_the_results": {"notes": ["The free electrons' plasma energy is 4.24 eV (4.5 along a, 4.3 along b and 4.0 along c). The plasmon is given for light polarised along a, where the crystal conducts best. That polarisation's ε₁ first rises through zero at 2.05 eV, but with an ε₂ of 13 that is too damped to count as a plasmon. The lowest zero that is sharp, or has little loss, is the plasmon at 12.34 eV.", "For light polarised along a, the ε₂ of the transitions between bands is already over 1 at 0.3 eV, the lowest energy that is looked at, so no onset is given. A clear window, in which it stays under 1 just above the plasmon, is looked for only where the plasmon lies under 5 eV.", "At 633 nm, by axis, ε is −0.28 + 14i along a, −1.5 + 17i along b and 0.55 + 17i along c. Depending on the polarisation, it reflects 48% along a, 53% along b and 50% along c, a contrast of 5 points.", "The absorption of a small sphere of it in water has no strong, clear peak between 0.5 and 5 eV, but rises to 51 μm² per μm³ by 5 eV. The sphere's plasmon needs ε₁ near −3.5 and a small ε₂.", "From 3.26 eV to 4.16 eV, ε₁ is negative for one polarisation and positive for another, and that is the widest of several such stretches. But to count as hyperbolic it has to be larger in size than ε₂ in both, and no such range is 0.05 eV wide. Within that stretch it comes nearest at 3.40 eV, where ε is 2.0 + 11i along a, −0.29 + 11i along b and 1.3 + 10i along c."]}, "run_times": {"this_property": ["r²SCAN single point with independent-particle optics (4 atoms, 3,072 k-points, 100 bands, k·p interpolation between the k-points, spin-polarised): 2.5 min on 16 vCPUs (Intel Xeon)."]}}